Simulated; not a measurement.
{"formula": "Mg3(BO3)2", "space_group": "Pnnm", "property": "the electronic and static permittivities, Born charges and optical vibrations at Γ", "method": {"name": "the dielectric response, starting from the crystal as relaxed in PBEsol", "program": "our DFT code", "run_in": "PBEsol", "as_run": ["Our DFT code calculated the response to a field and the vibrations at Γ by perturbation theory in PBEsol, for the relaxed crystal."], "by_quantity": ["birefringence: PBEsol, of the electrons alone, at long wavelengths; in size", "refractive index: PBEsol, of the electrons alone, at long wavelengths"], "in_general": "Perturbation theory gives the electronic permittivity and, except in most magnets, the Born charges. Where it can't take the ground state's functional, another stands in. Harmonic vibrations give the ions' part. Against measurements, r²SCAN's electronic permittivity was typically 5% off (HSE06's 2%), at worst 31% high or 66% low, and the top frequency 3%. Across 120 crystals, r²SCAN's static permittivity was typically 4% off below 20, and 21% above. Our DFT code gives the electrons' response and force constants. A repeat uses VASP. Our own scripts take slopes where runs give only forces or Berry phases, impose symmetry and sum rules, find the modes, and apply Gonze and Lee's formulas."}, "notes": ["Our DFT code calculated the response to a field and the vibrations at Γ by perturbation theory in PBEsol, for the relaxed crystal."], "structure": {"cell": {"a": 4.504, "b": 5.389, "c": 8.434}, "sites": [["Mg", "2a", 0, 0, 0], ["Mg", "4f", 0, 0.5, 0.1869], ["B", "4g", 0.4534, 0.2568, 0], ["O", "4g", 0.2506, 0.677, 0], ["O", "8h", 0.2022, 0.7042, 0.3608]], "relaxed_in": "PBEsol", "starting_structure": "a measured one from the Crystallography Open Database"}, "values": {"electronic_permittivity": 2.93, "static_permittivity": 7.5, "refractive_index": 1.713, "birefringence": 0.021, "lowest_optical_vibration_at_Γ_in_cm⁻¹": 150, "highest_vibration_at_Γ_without_the_longitudinal_shift_in_cm⁻¹": 1302, "highest_vibration_at_Γ_with_the_longitudinal_shift_in_cm⁻¹": 1393}, "notes_on_the_results": {"notes": ["Electronic permittivity ε∞, with the ions held: 2.98 along a, 2.92 along b and 2.91 along c, with a mean of 2.93. Well below the gap and above the vibrations, the mean gives a refractive index of 1.713, and the birefringence is 0.021.", "Born charges in e, as means over directions: Mg1 +2.00 (principal values +1.60, +2.14 and +2.27), Mg2 +2.13, B +2.09 (principal values +1.34, +2.29 and +2.64), O1 −1.79 (principal values −2.46, −1.67 and −1.26), O2 −1.71 (principal values −2.26, −1.49 and −1.38).", "Static permittivity, with the ions free and the cell held: 7.80 along a, 7.46 along b and 7.29 along c, with a mean of 7.52. Of the 4.58 that the ions add to the mean, 0.85 comes from the vibration at 359 cm⁻¹ (kinetic energy 60% Mg and 39% O), 0.73 from that at 334 cm⁻¹ (72% Mg and 22% O) and 0.64 from that at 418 cm⁻¹ (57% Mg and 40% O). The lowest vibration that adds 0.1 or more is at 150 cm⁻¹ (59% O, 28% Mg and 13% B), and adds 0.15. The polar vibrations' mean frequency, weighted by what each adds and taken over inverse squares, is 337 cm⁻¹.", "Optical vibrations at Γ, without the longitudinal shift, run from 150 to 1302 cm⁻¹, and number 63. The lowest one's kinetic energy is 59% O, 28% Mg and 13% B, and the highest one's 70% B and 29% O. With the field that a long polar wave brings, the highest frequency in any direction is 1393 cm⁻¹."]}, "run_times": {"this_calculation": ["Our DFT code, PBEsol DFPT Γ-point phonons, permittivity and Born charges with their ground state (22 atoms, 48 k-points, further k-points of its own for the field's response): 16 s on 16 vCPUs (AMD EPYC)."]}}